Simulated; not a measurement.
{"material": "amorphous Ba₀.₈Y₀.₂O₁.₁ on GaN", "family": "amorphous insulators on GaN and silicon carbide", "design": {"channel": "GaN", "host": "Ba", "guest": "Y", "share": 0.2, "nitrogen": 0}, "what": "one cell of amorphous Ba₀.₈Y₀.₂O₁.₁", "formula": "Ba32Y8O44", "method": "Quenched from the melt with the learned potential PET-MAD, which also gave the vibrations, and relaxed with its cell in r²SCAN (our DFT code). The gap with vibrations is from one snapshot, so its difference from the gap at rest is noisy. A gap is at Γ. It passes over one filled level for every 20 anions, and up to as many empty ones that are spread over fewer than ten atoms. Our DFT code is version 0.2.0, and VASP is version 6.6.1, in our patched build r10. PET-MAD gives forces in two ways, as the gradient of its energy and by a quicker direct prediction, which needn't agree with it. This cell was quenched with the gradient, and the glasses in the method's own check against measurements with the direct forces. The optical permittivity is from r²SCAN in VASP.", "check_against_measurements": {"summary": "Barriers for holes were compared with 18 photoemission values from three groups, mostly of simple oxides on GaN. A change of insulator within one group's values was 0.63 eV off, against 1.03 eV for predicting no change, but among the metal oxides alone it was hardly better than predicting no change. Barriers for electrons failed the same check (1.6 eV off, no better than no change), and oxynitrides, the interface's own dipole and the other properties are unchecked.", "properties": {"barrier for holes": {"bar": "missed, with an error in a change of 0.63 eV, where 0.5 was allowed and predicting no change gives 1.03", "least_change_taken_as_resolved": "0.65 eV"}}, "failed": {"barrier for electrons": "an error in a change of 1.63 eV, against a bar of 0.50 and 1.60 for predicting no change"}}, "known_limit": "Against 12 measured cases on GaN and SiC, ten of this method's conduction edges were within about 0.8 eV, as often high as low. MgO's was about 3 eV too low, and that of an oxide of Al and Ti 1.5 eV too high. So a change in the barrier for electrons between insulators was no better than predicting none.", "caveats": ["By our own rule, a cell is partly crystallised if its cations' strongest Bragg peak is over half a perfect crystal's. Glassy ones have 0.15 to 0.4 of it, and some lie between.", "The hybrid's gaps of these glasses can miss those of real films by about 2 eV either way. Silica's is 9.9 eV against a measured 8.9 (Afanas'ev and Stesmans, 2000), and MgO's barriers on GaN are 2.3 eV for holes and 0.1 for electrons, against a measured 1.2 and 2.8 (Supardan and colleagues, 2019)."], "quench_ps": 13.8, "partly_crystallised": false, "density_g_cm3": 4.695, "optical_permittivity_zz": 3.378, "gap_ev": {"r2scan": 2.359, "hse06": 3.223, "dielectric_dependent_pbe0": 4.303, "dielectric_dependent_pbe0_with_vibrations": 4.078}, "cations": {"Ba": {"anions_around": 4.5, "median_bond_angstrom": 2.611}, "Y": {"anions_around": 4.75, "median_bond_angstrom": 2.202}}, "largest_force_left_ev_angstrom": 0.057, "structure_from_learned_potential": {"lattice_angstrom": [[12.678, 0.0, 0.0], [0.0, 12.678, 0.0], [0.0, 0.0, 12.678]], "sites_fractional": [["O", 0.9203, 0.2015, 0.5375], ["Ba", 0.4293, 0.561, 0.9688], ["O", 0.3455, 0.5754, 0.1491], ["O", 0.3746, 0.156, 0.0643], ["Ba", 0.511, 0.036, 0.6386], ["Ba", 0.3819, 0.8019, 0.754], ["O", 0.7041, 0.6907, 0.4596], ["O", 0.4802, 0.0922, 0.3733], ["Ba", 0.6854, 0.502, 0.1713], ["Ba", 0.3733, 0.9222, 0.4015], ["Ba", 0.4836, 0.6522, 0.515], ["O", 0.7269, 0.6923, 0.196], ["Ba", 0.1485, 0.8444, 0.5893], ["O", 0.0494, 0.0274, 0.6389], ["Ba", 0.6573, 0.7638, 0.0287], ["O", 0.7034, 0.1364, 0.0352], ["Y", 0.4978, 0.2644, 0.4208], ["O", 0.3282, 0.9468, 0.6137], ["O", 0.8452, 0.857, 0.9936], ["O", 0.167, 0.3839, 0.2208], ["Ba", 0.0179, 0.2929, 0.0995], ["Ba", 0.6584, 0.5986, 0.7931], ["O", 0.7027, 0.9442, 0.2689], ["O", 0.8625, 0.4115, 0.4386], ["Ba", 0.1397, 0.9165, 0.197], ["Ba", 0.0784, 0.0304, 0.8476], ["Ba", 0.2335, 0.5354, 0.7432], ["Ba", 0.8231, 0.564, 0.5469], ["Ba", 0.2383, 0.1272, 0.6014], ["O", 0.7441, 0.0336, 0.5435], ["O", 0.1836, 0.9265, 0.9822], ["O", 0.9883, 0.6691, 0.9408], ["O", 0.5564, 0.7356, 0.6972], ["Ba", 0.9201, 0.7102, 0.1172], ["O", 0.0478, 0.4207, 0.6975], ["O", 0.4898, 0.0357, 0.8339], ["O", 0.6398, 0.5673, 0.9952], ["Ba", 0.6874, 0.0211, 0.8678], ["Ba", 0.0434, 0.3507, 0.5031], ["Y", 0.9074, 0.8008, 0.8348], ["O", 0.3889, 0.4296, 0.8212], ["O", 0.1182, 0.7362, 0.1222], ["Ba", 0.1593, 0.5337, 0.0907], ["Ba", 0.3746, 0.9647, 0.0035], ["Ba", 0.7439, 0.279, 0.5738], ["Ba", 0.3831, 0.2232, 0.8787], ["Y", 0.3861, 0.7408, 0.1774], ["O", 0.7688, 0.1662, 0.7554], ["O", 0.8364, 0.672, 0.7463], ["Y", 0.8755, 0.0716, 0.6521], ["O", 0.2073, 0.1906, 0.7949], ["O", 0.661, 0.2227, 0.377], ["O", 0.9713, 0.2187, 0.9095], ["O", 0.329, 0.8991, 0.201], ["O", 0.1583, 0.9198, 0.404], ["O", 0.8326, 0.9304, 0.7501], ["Ba", 0.5329, 0.1585, 0.1688], ["Ba", 0.8356, 0.2819, 0.3018], ["O", 0.472, 0.4377, 0.4716], ["Ba", 0.5026, 0.3987, 0.6627], ["O", 0.1692, 0.2049, 0.4326], ["Y", 0.6467, 0.0369, 0.4008], ["O", 0.3091, 0.6731, 0.6189], ["O", 0.4228, 0.3047, 0.2728], ["Ba", 0.0249, 0.0681, 0.4153], ["Ba", 0.7812, 0.2782, 0.9273], ["Ba", 0.25, 0.207, 0.2446], ["Y", 0.1443, 0.7639, 0.9447], ["O", 0.4724, 0.2203, 0.5916], ["O", 0.4835, 0.724, 0.3154], ["O", 0.4656, 0.7731, 0.0353], ["O", 0.0716, 0.8284, 0.7989], ["O", 0.9755, 0.1267, 0.2168], ["Ba", 0.8301, 0.0175, 0.1303], ["Ba", 0.9339, 0.516, 0.8388], ["O", 0.5777, 0.8899, 0.4606], ["Ba", 0.7125, 0.8306, 0.6061], ["Y", 0.0856, 0.3042, 0.8195], ["Ba", 0.334, 0.4719, 0.3189], ["Y", 0.6479, 0.7803, 0.3289], ["O", 0.1029, 0.4222, 0.9348], ["O", 0.8398, 0.3889, 0.1171], ["O", 0.7056, 0.4537, 0.6748], ["O", 0.2705, 0.6671, 0.888]]}, "structure_after_r2scan": {"lattice_angstrom": [[12.782, 0.235, 0.445], [0.235, 12.893, 0.162], [0.445, 0.162, 12.489]], "sites_fractional": [["O", 0.9078, 0.1943, 0.5209], ["Ba", 0.4288, 0.5572, 0.971], ["O", 0.3448, 0.584, 0.159], ["O", 0.3657, 0.1481, 0.0651], ["Ba", 0.5101, 0.0316, 0.641], ["Ba", 0.3776, 0.7923, 0.7556], ["O", 0.7149, 0.6922, 0.4516], ["O", 0.4898, 0.0892, 0.3655], ["Ba", 0.6881, 0.4968, 0.1705], ["Ba", 0.3841, 0.9211, 0.3995], ["Ba", 0.4926, 0.642, 0.5139], ["O", 0.7187, 0.6891, 0.1819], ["Ba", 0.1547, 0.8522, 0.596], ["O", 0.0472, 0.0333, 0.6379], ["Ba", 0.6677, 0.7429, 0.0005], ["O", 0.704, 0.14, 0.0374], ["Y", 0.4953, 0.2582, 0.4145], ["O", 0.3294, 0.9451, 0.6191], ["O", 0.8367, 0.8741, 0.9884], ["O", 0.169, 0.3906, 0.2157], ["Ba", 0.0255, 0.2991, 0.1001], ["Ba", 0.6527, 0.584, 0.7835], ["O", 0.7314, 0.9381, 0.2717], ["O", 0.8636, 0.4114, 0.4294], ["Ba", 0.1501, 0.9165, 0.2009], ["Ba", 0.0797, 0.0367, 0.8454], ["Ba", 0.2253, 0.5404, 0.7559], ["Ba", 0.8196, 0.555, 0.5406], ["Ba", 0.2486, 0.1315, 0.5979], ["O", 0.7296, 0.0345, 0.5518], ["O", 0.1863, 0.9266, 0.9784], ["O", 0.9797, 0.6804, 0.9585], ["O", 0.556, 0.7292, 0.6954], ["Ba", 0.9077, 0.7476, 0.1365], ["O", 0.0364, 0.4236, 0.7029], ["O", 0.4945, 0.0471, 0.8385], ["O", 0.6394, 0.5453, 0.9879], ["Ba", 0.6891, 0.0232, 0.8731], ["Ba", 0.0327, 0.3445, 0.5096], ["Y", 0.905, 0.803, 0.8363], ["O", 0.3806, 0.4324, 0.8266], ["O", 0.1053, 0.7468, 0.1313], ["Ba", 0.1597, 0.5463, 0.0932], ["Ba", 0.3773, 0.9599, 0.998], ["Ba", 0.7317, 0.271, 0.5747], ["Ba", 0.3769, 0.2232, 0.8792], ["Y", 0.4047, 0.7375, 0.1799], ["O", 0.778, 0.1644, 0.7582], ["O", 0.8263, 0.6708, 0.7719], ["Y", 0.8707, 0.0657, 0.6464], ["O", 0.208, 0.1959, 0.7907], ["O", 0.662, 0.2182, 0.3807], ["O", 0.9769, 0.2202, 0.9173], ["O", 0.3397, 0.8906, 0.1976], ["O", 0.1724, 0.9226, 0.4065], ["O", 0.8274, 0.9231, 0.7414], ["Ba", 0.5278, 0.1526, 0.161], ["Ba", 0.8382, 0.2755, 0.3041], ["O", 0.4631, 0.4295, 0.4624], ["Ba", 0.4848, 0.3918, 0.6551], ["O", 0.1727, 0.214, 0.4357], ["Y", 0.6555, 0.0345, 0.3987], ["O", 0.3166, 0.6701, 0.6256], ["O", 0.4255, 0.3014, 0.2646], ["Ba", 0.0405, 0.0749, 0.4143], ["Ba", 0.7852, 0.2807, 0.929], ["Ba", 0.252, 0.2144, 0.2387], ["Y", 0.1359, 0.771, 0.9517], ["O", 0.4582, 0.2132, 0.5876], ["O", 0.4921, 0.7323, 0.3211], ["O", 0.4788, 0.7655, 0.0242], ["O", 0.0697, 0.832, 0.8023], ["O", 0.9809, 0.1311, 0.2201], ["Ba", 0.8429, 0.0312, 0.1227], ["Ba", 0.9251, 0.5236, 0.8805], ["O", 0.5847, 0.8914, 0.4578], ["Ba", 0.7116, 0.8268, 0.6046], ["Y", 0.0857, 0.3119, 0.8219], ["Ba", 0.3252, 0.4649, 0.3216], ["Y", 0.6552, 0.7838, 0.3246], ["O", 0.1013, 0.4269, 0.9387], ["O", 0.8427, 0.3846, 0.1041], ["O", 0.6787, 0.4521, 0.6475], ["O", 0.262, 0.6641, 0.9021]]}, "run_times": ["r²SCAN and HSE06 on the channel's crystal in our DFT code (4 atoms): 11 s on 16 vCPUs (Intel Xeon).", "melt and quench of the insulator on the channel with PET-MAD, 10 runs (282 atoms): 935 to 1,796 s each on 16 vCPUs (AMD EPYC, Intel Xeon).", "r²SCAN relaxation of the stack in our DFT code, 10 runs (372 atoms): 709 to 2,861 s each on 16 vCPUs (Intel Xeon).", "melt, quench and vibrations of the glass with PET-MAD, on its energy's gradient, 6 runs (84 atoms): 2,294 to 2,409 s each on 4 vCPUs (AMD EPYC).", "r²SCAN relaxation of the glass in our DFT code, 6 runs (84 atoms): 245 to 556 s each on 16 vCPUs (AMD EPYC, Intel Xeon).", "levels of the glass in our DFT code, once with HSE06 and twice with dielectric-dependent PBE0, 6 runs (84 atoms): 212 to 540 s each on 16 vCPUs (AMD EPYC)."]}